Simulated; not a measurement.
{"formula": "LaCuP2", "space_group": "P4/nmm", "property": "optical response and colour of a metal", "method": {"name": "r²SCAN", "program": "dft", "known_error": "In our tests on 21 metals, its reflectance near 633 nm missed the measured one by 4 percentage points in the median, but by 19 to 28 in copper, TiN and AuAl₂, and in an earlier test by 38 in VN."}, "notes": ["The spectrum is that of independent particles, without local fields or spin–orbit coupling. The free electrons' damping isn't calculated, but taken as 0.1 eV. The transitions between bands are smeared by 0.1 eV, and their lifetimes, which would smooth peaks and dips, are left out.", "A reflectance is a flat surface's at normal incidence, and the colour is that of its mirror reflection in daylight. They and ε are means over polarisations. The film is free-standing and has that mean ε, and the sunlight is AM1.5G. The sphere is far smaller than the wavelength, and a value for a range is a mean over photon energy. The dip is the lowest clear local minimum from 390 to 750 nm, and its place is only rough.", "r²SCAN puts the filled d bands of Cu too high, so any transitions from them begin too low, in a true metal by some tenths of an eV. r²SCAN misplaces the f levels of La, so the transitions from or to them are unreliable.", "The lowest plasmon is taken as the first energy at which ε₁ rises through zero with an ε₂ under 2, or under 5 if that zero is sharp. The strongest peak of energy loss can lie far higher. Over 8 eV ε₁ often grazes zero, so the plasmon can be many eV wide, and another zero could have counted. Its energy hasn't been tested against measurement."], "values": {"unscreened_plasma_energy_of_free_electrons_eV": 4.89, "least_unscreened_plasma_energy_over_polarisations_eV": 0.91, "polarisation_of_plasmon_and_onset": "across c", "lowest_plasmon_eV": 15.4, "interband_onset_eV": null, "reflectance_percent": {"450 nm": 40, "550 nm": 37, "633 nm": 37, "650 nm": 37}, "permittivity_at_633_nm": {"ε1": 5.4, "ε2": 9.3}, "dip_in_reflectance": {"wavelength_nm": 520, "reflectance_percent": 37}, "interband_ε2": {"0.5 eV": 31, "0.75 eV": 15, "1 eV": 9.9, "1.25 eV": 10, "1.5 eV": 8.0, "2 eV": 9.1, "3 eV": 15, "5 eV": 9.1}, "colour_CIELAB": {"L*": 67, "a*": 2, "b*": -4, "C*": 4}, "sunlight_absorbed_by_an_opaque_piece_percent": 49, "daylight_through_a_10_nm_film_percent": 39, "width_of_hyperbolic_range_eV": 1.12, "absorption_of_a_small_sphere_in_water_um2_per_um3": {"400 to 700 nm": 13, "700 to 1350 nm": 8.5}, "mean_interband_ε2_from_800_to_2500_nm": 14}, "structure": {"origin_choice": 2, "cell": {"a": 3.843, "c": 10.289}, "sites": [["La", "2c", 0.25, 0.25, 0.2651], ["Cu", "2a", 0.75, 0.25, 0], ["P", "2b", 0.75, 0.25, 0.5], ["P", "2c", 0.25, 0.25, 0.8637]], "relaxed_in": "r²SCAN", "starting_structure": "a calculated one from the Alexandria database"}, "ground_state": {"method": "r²SCAN", "program": "dft", "energy_above_hull_meV_per_atom": 41, "magnetic_order": "none"}, "notes_on_the_results": {"notes": ["The free electrons' plasma energy is 4.89 eV (6.0 across c and 0.9 along c). The plasmon is given for light polarised across c, where the crystal conducts best. That polarisation's ε₁ first rises through zero at 1.78 eV, but with an ε₂ of 8.2 that is too damped to count as a plasmon. The lowest zero that is sharp, or has little loss, is the plasmon at 15.40 eV.", "Up to 8 eV, the mean ε₂ of the transitions between bands has local peaks of 31 at 0.5 eV and 16 at 3.2 eV. For light polarised across c, the ε₂ of the transitions between bands is already over 1 at 0.3 eV, the lowest energy that is looked at, so no onset is given. A clear window, in which it stays under 1 just above the plasmon, is looked for only where the plasmon lies under 5 eV.", "At 633 nm, depending on the polarisation, it reflects 36% across c and 39% along c, a contrast of 3 points.", "Between 0.5 and 5 eV, a small sphere of it in water absorbs with its most prominent peak at 1.64 eV, where its cross-section for each volume is 17 μm² per μm³ and ε is −2.9 + 7.7i for the polarisation that absorbs most. By 5 eV that cross-section has risen further, to 46. The sphere's plasmon needs ε₁ near −3.5 and a small ε₂.", "From 0.3 eV, the lowest energy that is looked at, to 1.42 eV the crystal is hyperbolic: ε₁ is negative for one polarisation and positive for another, and in both larger in size than ε₂. The loss matters least at 0.72 eV, where ε is −67 + 30i across c and 18 + 8.1i along c. Its upper end is set by the negative ε₁, and just beyond it ε is −8.9 + 9.0i across c.", "The remaining notes are on the crystal's structure and ground state.", "The crystal lies 41 meV per atom above another structure of this formula, one built by analogy in space group Pnma."]}, "run_times": {"this_property": ["r²SCAN single point with independent-particle optics (8 atoms, 384 k-points, 192-point k-mesh for the optics, 111 bands, k·p interpolation between the k-points): 87 s on 4 vCPUs (AMD EPYC)."]}}